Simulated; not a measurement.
{"formula": "Cu6NbVTe8", "space_group": "P-42m", "property": "point defect", "of": {"defect": "Ti on Nb's site"}, "method": {"name": "r²SCAN+rVV10 supercell at one k-point, searched from several starting structures in PBEsol, corrected for its size, and set against HSE06's band edges", "program": "VASP 6.6.1, with our DFT code for the band edges and the permittivity, and pydefect 0.10.1 for the correction", "known_error": "Twenty-four acceptors' levels were 0.26 eV from measured ones on average, and mostly too deep; formation energies were 0.5 eV off for Schottky and Frenkel pairs, nearly all in halides, and a like calculation of neutral oxygen vacancies was 0.8 eV off."}, "notes": ["Charges from +1 to −1 were calculated, in a supercell of 64 atoms whose images lie 11.8 Å apart. There, at one mean-value k-point, away from Γ, VASP relaxed eight defect structures with PBEsol, and then, with r²SCAN+rVV10, the best at each charge that the defect held. A relaxation stops, often at its first step in the second functional, once it is predicted to gain under 4 meV more in the first or 8 meV in the second, and that gain is counted. One that runs out of steps may have up to 50 meV left. The size correction (after Kumagai and Oba) uses a static permittivity of 10.5 to 10.6 by axis.", "Where Ti has a partly filled d or f shell, its levels are less sure, since r²SCAN misplaces such a shell.", "Only the nearest neighbours are listed, so longer bonds may be left out.", "The remaining notes are on the crystal's structure and ground state.", "r²SCAN+rVV10 puts Cu's and Ag's filled d levels too high, so such a compound's gap is typically 0.6 to 1.1 eV too narrow, and can close."], "structure": {"cell": {"a": 5.877, "c": 11.739}, "sites": [["Cu", "2e", 0.5, 0, 0], ["Cu", "2f", 0.5, 0, 0.5], ["Cu", "2g", 0, 0, 0.2506], ["Nb", "1a", 0, 0, 0], ["V", "1c", 0, 0, 0.5], ["Te", "4n", 0.252, 0.252, 0.3745], ["Te", "4n", 0.2606, 0.2606, 0.8691]], "relaxed_in": "r²SCAN+rVV10", "starting_structure": "a guess, made by putting other elements into another crystal's structure, and relaxing or resizing it with learned potentials"}, "values": {"host_band_gap_eV": 1.35, "stable_charges": [0, -1], "transition_levels": [{"charges": "0/-1", "above_valence_band_eV": 0.07, "below_conduction_band_eV": 1.29, "kind": "shallow acceptor"}], "formation_energy_with_fermi_level_at_valence_band_top_eV": {"0": 0.34, "-1": 0.41}, "formation_energy_with_fermi_level_in_mid_gap_eV": -0.27, "growth_for_these_energies": {"favours_the_defect": "most", "chemical_potentials_from_elements_at_0_K_eV": {"Ti": -2.63, "Nb": -2.21}, "in_equilibrium_with": ["solid Cu₃VTe₄ from the Materials Project", "solid CuTe from the Materials Project", "solid Cu₂TiTe₃ from the Materials Project"]}}, "ground_state": {"method": "r²SCAN+rVV10", "program": "our DFT code", "energy_above_hull_meV_per_atom": 0, "magnetic_order": "none"}, "notes_on_the_results": {"notes": ["Aligned by the mean electrostatic potential, HSE06's valence-band top lies 0.33 eV below r²SCAN+rVV10's, and its conduction-band bottom 0.23 eV above r²SCAN+rVV10's, whose gap is 0.79 eV with the supercell's settings. These values leave out spin–orbit coupling, which narrows the ground state's gap by 0.08 eV. Unless it is said below, a deep level stays put while those edges move, so its depth changes by that edge's shift.", "The level (0/−1) is shallow: no deeper state of its hole was found by a search that began in PBEsol, and a hydrogen-like model with a calculated band mass of 0.54 free-electron masses binds it by roughly 0.065 eV.", "At a charge of −1, it has 4 Te at 2.64 Å and 6 Cu at 2.93 Å, where Nb had 4 Te at 2.66 Å and 6 Cu at 2.94 Å.", "With the Fermi level less than 0.94 eV below the conduction-band bottom its energy is below zero, so it would form until it had pushed the Fermi level back."]}, "run_times": {"this_property": ["Our DFT code, r²SCAN single point, 2 runs (16 atoms): 22 s (32 k-points) and 39 s (100 k-points) on 4 vCPUs (AMD EPYC).", "Our DFT code, r²SCAN single point with band energies (16 atoms, 64 k-points, bands at 59 k-points): 23 s on 16 vCPUs (AMD EPYC).", "Our DFT code, r²SCAN single point with band energies, 2 runs (16 atoms): 32 s (64 k-points, bands at 13 k-points) and 33 s (75 k-points, bands at 4 k-points) on 4 vCPUs (AMD EPYC).", "Our DFT code, HSE06 single point with band energies (16 atoms, 75 k-points, bands at 5 k-points): 3.9 min on 32 vCPUs (AMD EPYC).", "Our DFT code, r²SCAN DFPT Γ-point phonons, permittivity and Born charges with their ground state (16 atoms, 64 k-points, further k-points of its own for the field's response): 2.1 min on 16 vCPUs (AMD EPYC).", "pydefect, finite-size charge corrections, 8 runs: 2 to 3 s each on 4 vCPUs (Intel Xeon), summing to 17 s.", "Its runs, timed or not, include those on the perfect crystal, and any on an element, but not those behind its hull of competing phases."]}}